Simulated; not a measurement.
{"formula": "HfTe", "space_group": "Pnma", "property": "optical response and colour of a metal", "method": {"name": "r²SCAN", "program": "dft", "known_error": "In our tests on 21 metals, its reflectance near 633 nm missed the measured one by 4 percentage points in the median, but by 19 to 28 in copper, TiN and AuAl₂, and in an earlier test by 38 in VN."}, "notes": ["The spectrum is that of independent particles, without local fields or spin–orbit coupling. The free electrons' damping isn't calculated, but taken as 0.1 eV. The transitions between bands are smeared by 0.1 eV, and their lifetimes, which would smooth peaks and dips, are left out.", "A reflectance is a flat surface's at normal incidence, and the colour is that of its mirror reflection in daylight. They and ε are means over polarisations. The film is free-standing and has that mean ε, and the sunlight is AM1.5G. The sphere is far smaller than the wavelength, and a value for a range is a mean over photon energy.", "The lowest plasmon is taken as the first energy at which ε₁ rises through zero with an ε₂ under 2, or under 5 if that zero is sharp. The strongest peak of energy loss can lie far higher. Over 8 eV ε₁ often grazes zero, so the plasmon can be many eV wide, and another zero could have counted. Its energy hasn't been tested against measurement."], "caution": "The crystal's structure or ground state is in some doubt; see the notes after the results.", "values": {"unscreened_plasma_energy_of_free_electrons_eV": 2.13, "least_unscreened_plasma_energy_over_polarisations_eV": 1.86, "polarisation_of_plasmon_and_onset": "along b", "lowest_plasmon_eV": 18.64, "interband_onset_eV": null, "reflectance_percent": {"450 nm": 41, "550 nm": 43, "633 nm": 43, "650 nm": 44}, "permittivity_at_633_nm": {"ε1": 7.3, "ε2": 14}, "interband_ε2": {"0.5 eV": 27, "0.75 eV": 30, "1 eV": 20, "1.25 eV": 16, "1.5 eV": 15, "2 eV": 13, "3 eV": 12, "5 eV": 12}, "colour_CIELAB": {"L*": 71, "a*": -2, "b*": 1, "C*": 2}, "sunlight_absorbed_by_an_opaque_piece_percent": 54, "daylight_through_a_10_nm_film_percent": 30, "width_of_hyperbolic_range_eV": 0.0, "absorption_of_a_small_sphere_in_water_um2_per_um3": {"400 to 700 nm": 12, "700 to 1350 nm": 5.0}, "mean_interband_ε2_from_800_to_2500_nm": 22}, "structure": {"cell": {"a": 7.478, "b": 3.72, "c": 6.883}, "sites": [["Hf", "4c", 0.0089, 0.25, 0.1837], ["Te", "4c", 0.2049, 0.25, 0.5734]], "relaxed_in": "r²SCAN", "starting_structure": "a calculated one from the Alexandria database"}, "ground_state": {"method": "r²SCAN", "program": "dft", "energy_above_hull_meV_per_atom": 54, "magnetic_order": "none"}, "notes_on_the_results": {"notes": ["The free electrons' plasma energy is 2.13 eV (1.9 along a, 2.5 along b and 2.0 along c). The plasmon is given for light polarised along b, where the crystal conducts best. That polarisation's ε₁ first rises through zero at 0.35 eV, but with an ε₂ of 48 that is too damped to count as a plasmon. The lowest zero that is sharp, or has little loss, is the plasmon at 18.64 eV.", "Up to 8 eV, the mean ε₂ of the transitions between bands has local peaks of 30 at 0.7 eV and 14 at 4.8 eV. For light polarised along b, the ε₂ of the transitions between bands is already over 1 at 0.3 eV, the lowest energy that is looked at, so no onset is given. A clear window, in which it stays under 1 just above the plasmon, is looked for only where the plasmon lies under 5 eV.", "At 633 nm, depending on the polarisation, it reflects 39% along a, 43% along b and 47% along c, a contrast of 7 points by the unrounded values.", "The absorption of a small sphere of it in water has no strong, clear peak between 0.5 and 5 eV, but rises to 39 μm² per μm³ by 5 eV. The sphere's plasmon needs ε₁ near −3.5 and a small ε₂.", "From 1.05 eV to 1.31 eV, ε₁ is negative for one polarisation and positive for another, and that is the widest of several such stretches. But to count as hyperbolic it has to be larger in size than ε₂ in both, and no such range is 0.05 eV wide. Within that stretch it comes nearest at 1.20 eV, where ε is 9.8 + 16i along a, −2.0 + 23i along b and 17 + 12i along c.", "The remaining notes are on the crystal's structure and ground state.", "Another structure of this formula, one from Alexandria in space group P4/nmm, lies 27 meV per atom below the crystal."]}, "run_times": {"this_property": ["r²SCAN single point with independent-particle optics (8 atoms, 320 k-points, 160-point k-mesh for the optics, 159 bands, k·p interpolation between the k-points): 94 s on 4 vCPUs (AMD EPYC)."]}}